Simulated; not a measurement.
{"formula": "La8NiAg2", "space_group": "C2/m", "property": "Bader charges", "method": {"name": "r²SCAN, with Bader's analysis of the density", "program": "our DFT code", "known_error": "In our tests on over 100 crystals, our DFT code's and VASP's mean charges of an element differed by 0.01 e in the median, and by about 0.3 e at most, in perchlorates, where our DFT code's match a calculation with all the electrons."}, "notes": ["Sites are numbered by element in the order of the structure's list, and are given only where an element's atoms differ by 0.05 e or more.", "A Bader charge is not an oxidation state: in a salt it's usually smaller, and in an alloy it also counts how the atoms share the space.", "Our own script averages the atoms' charges, and gives any maximum of the density on a bond between two like atoms of a non-metal or metalloid to those atoms.", "Electrons between the atoms, as in an electride, count as an atom's unless the density has a maximum there."], "values": {"mean_charges_e": {"La": 0.66, "Ni": -1.81, "Ag": -1.72}, "charges_of_unlike_sites_e": {"La1": 0.53, "La2": 0.87, "La3": 0.58, "La4": 0.65}, "mean_basin_volumes_Å3": {"La": 29.8, "Ni": 28.6, "Ag": 33.7}}, "structure": {"cell": {"a": 19.08, "b": 5.355, "c": 7.01, "beta": 110.99}, "sites": [["La", "4i", 0.0873, 0, 0.4464], ["La", "4i", 0.1648, 0, 0.0077], ["La", "4i", 0.2958, 0, 0.6735], ["La", "4i", 0.4808, 0, 0.1954], ["Ni", "2a", 0, 0, 0], ["Ag", "4i", 0.3322, 0, 0.2727]], "relaxed_in": "r²SCAN", "starting_structure": "a calculated one from the Alexandria database"}, "ground_state": {"method": "r²SCAN", "program": "our DFT code", "energy_above_hull_meV_per_atom": 30, "magnetic_order": "none"}, "run_times": {"this_property": ["Our DFT code, r²SCAN single point with Bader charges (11 atoms, 315 k-points): 40 s on 16 vCPUs (AMD EPYC)."]}}